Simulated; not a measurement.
{"formula": "ZnO", "space_group": "P6_3mc", "property": "point defect", "of": {"defect": "O vacancy"}, "method": {"name": "r²SCAN supercell at one k-point, searched from several starting structures in PBEsol, corrected for its size, and set against HSE06's band edges, with the energies of the states that are stable or nearly so from a larger supercell of 140 atoms", "program": "VASP 6.6.1, with our DFT code for the band edges and the permittivity, and pydefect 0.10.1 for the correction", "known_error": "Seven anion vacancies' levels were 0.6 eV from measured ones on average; formation energies were 0.5 eV off for Schottky and Frenkel pairs, nearly all in halides, and a like calculation of neutral oxygen vacancies was 0.8 eV off; those tests had no larger supercell."}, "notes": ["Charges from +2 to 0 were calculated, in a supercell of 72 atoms whose images lie 9.7 Å apart. There, at one mean-value k-point, away from Γ, VASP relaxed seven defect structures with PBEsol, and then, with r²SCAN, the best at each charge that the defect held. A relaxation stops, often at its first step in the second functional, once it is predicted to gain under 4 meV more in the first or 8 meV in the second, and that gain is counted. One that runs out of steps may have up to 50 meV left. The size correction (after Kumagai and Oba) uses a static permittivity of 8.8 to 9.7 by axis.", "The remaining notes are on the crystal's structure and ground state.", "The gap of an oxide of Zn, Cd, In or tetravalent Sn in r²SCAN is often half the real one."], "caution": "Some of these results are doubtful; see the notes after them.", "values": {"host_band_gap_eV": 2.53, "stable_charges": [2, 0], "further_charges_may_be_stable": true, "transition_levels": [{"charges": "+2/0", "above_valence_band_eV": 1.5, "below_conduction_band_eV": 1.03}], "formation_energy_with_fermi_level_at_valence_band_top_eV": {"+2": -2.23, "+1": -0.45, "0": 0.77}, "formation_energy_with_fermi_level_in_mid_gap_eV": 0.3, "growth_for_these_energies": {"favours_the_defect": "most", "chemical_potentials_from_elements_at_0_K_eV": {"O": -3.27}, "in_equilibrium_with": ["elemental Zn"]}, "opposite_growth": {"chemical_potentials_from_elements_at_0_K_eV": {"O": -1.1}, "in_equilibrium_with": ["O₂ gas at 1000 K and 1 bar"], "adds_to_formation_energy_eV": 2.17}, "capture_of_a_carrier": {"charge_before": 1, "captures": "electron", "zero_phonon_line_eV": 1.31, "relaxation_energy_eV": 0.98, "mean_phonon_energy_meV": 24, "huang_rhys_factor": 40.3, "classical_barrier_to_nonradiative_capture_eV": 0.03, "emission_peak_if_radiative_eV": null, "emission_width_at_300_K_eV": null}}, "structure": {"cell": {"a": 3.235, "c": 5.212}, "sites": [["Zn", "2b", "1/3", "2/3", 0], ["O", "2b", "1/3", "2/3", 0.3795]], "relaxed_in": "r²SCAN", "starting_structure": "a measured one from the Crystallography Open Database"}, "ground_state": {"method": "r²SCAN", "program": "our DFT code", "energy_above_hull_meV_per_atom": 0, "magnetic_order": "none"}, "notes_on_the_results": {"notes": ["Aligned by the mean electrostatic potential, HSE06's valence-band top lies 0.92 eV below r²SCAN's, and its conduction-band bottom 0.38 eV above r²SCAN's, whose gap is 1.23 eV with the supercell's settings. Unless it is said below, a deep level stays put while those edges move, so its depth changes by that edge's shift.", "With r²SCAN, VASP also relaxed the states that are stable or nearly so in a larger supercell, of 140 atoms whose images lie 12.4 Å apart, and corrected them likewise. That changed their energies by −0.09 eV at +2, +0.02 eV at +1 and +0.01 eV at 0. The results include those changes, while the structures, the relaxation that follows a capture and any other state's energy are the first cell's. Counting from the valence-band top, the first cell alone gave (+2/0) at 1.45 eV.", "The level (+2/0) takes more than one electron at once (negative U), and there the charge +1 lies 0.28 eV higher.", "At a charge of +2, its 4 nearest Zn (at first 1.97 Å away) move about 0.4 Å outwards. At a charge of 0, its 4 nearest Zn (at first 1.97 Å away) move about 0.2 Å inwards.", "At a charge of +1 the defect can capture an electron from the conduction-band bottom, which frees 1.31 eV. The atoms then move, by 5.1 amu^½ Å in mass-weighted distance, and give 0.98 eV to phonons, so the emission peaks at 0.34 eV. Of that relaxation, 0.21 eV is the correction for the cell's size, mostly for the ions' polarisation beyond it. The motion and its forces are only those within the cell. By the forces that set off that motion, the phonons' mean energy is 24 meV, and so the Huang–Rhys factor is 40. That makes the band 0.36 eV wide at half its height in the cold, and 0.55 eV at 300 K. The two states' parabolas cross 0.03 eV up, which is the classical barrier to capture without light. Any error in HSE06's gap passes into these energies. This capture is at the level (+1/0), 1.21 eV above the valence-band top and 1.31 eV below the conduction-band bottom. That isn't among the levels above, since the state at a charge of +1 misses being stable by 0.28 eV where it comes nearest. In that state, with one unpaired electron, its 4 nearest Zn (at first 1.97 Å away) move about 0.1 Å outwards. Stiff modes rule the phonons' mean energy, so the Huang–Rhys factor is a lower bound. By these energies so much of what the capture frees goes to phonons that it would hardly give light, so its peak and width are only for information. In our tests in GaN, this method's emission peaks were 0.15 to 0.9 eV too low.", "No run was made at a negative charge, since the search stops where PBEsol shows no level of the defect's own for more electrons, so such a state isn't ruled out.", "O₂ is taken as no richer than at 1000 K and 1 bar, and all else is at 0 K. With the Fermi level less than 1.11 eV above the valence-band top its energy is below zero, so it would form until it had pushed the Fermi level back.", "HSE06 often makes so wide a gap too narrow, by a few tenths of an eV or, in the widest, by over 2 eV, so levels may lie further from one edge or both than is given, and one just inside the true gap may be missed. The edges' error also passes into the formation energies of charged states, and of those with a shallow or localised carrier."]}, "run_times": {"this_property": ["Our DFT code, r²SCAN single point (4 atoms, 245 k-points): 4 s on 4 vCPUs (Intel Xeon Platinum 8488C).", "Our DFT code, HSE06 single point with band energies (4 atoms, 405 k-points, bands at 1 k-point): 16 s on 16 vCPUs (AMD EPYC).", "Our DFT code, r²SCAN single point with band energies (4 atoms, 486 k-points, bands at 4 k-points): 6 s on 4 vCPUs (Intel Xeon Platinum 8488C).", "Our DFT code, r²SCAN DFPT Γ-point phonons, permittivity and Born charges with their ground state (4 atoms, 600 k-points, 600-point k-mesh for the density and further k-points of its own for the field's response): 44 s on 4 vCPUs (Intel Xeon).", "pydefect, finite-size charge corrections, 9 runs: 2 to 3 s each on 4 vCPUs, summing to 23 s.", "Its runs, timed or not, include those on the perfect crystal, and any on an element, but not those behind its hull of competing phases."]}}